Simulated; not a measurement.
{"formula": "AgAlP2S6", "space_group": "Fdd2", "property": "dielectric response", "method": {"name": "r²SCAN perturbation theory, at 0 K", "program": "dft", "known_error": "In our tests against measurements, in r²SCAN, electronic permittivities over 5, in transition metals' compounds, were typically 16% too high (12 crystals), and static ones under 20 in those compounds were 13% off (10, mostly measured at room temperature)."}, "notes": ["The indices and the reflectance, at normal incidence, hold well below the gap and above the vibrations, and the polarisability is by Clausius and Mossotti's relation. A single permittivity is a mean over directions, and the single index and the reflectance follow from the mean electronic permittivity. The principal indices are listed lowest first, and the birefringence is their spread.", "Tensors have x along a and y in the plane of a and b, and a Born tensor is that of the atom at its site's listed position, with a row for each direction of the field. An element's sites are numbered in the structure's order.", "The listed frequencies are harmonic, at Γ and transverse, with each degenerate set given once. Stability away from Γ wasn't calculated.", "The static permittivity is for a cell that keeps its shape, so it leaves out any part from a piezoelectric strain.", "The remaining notes are on the crystal's structure and ground state.", "r²SCAN puts Cu's and Ag's filled d levels too high, so such a compound's gap is typically 0.6 to 1.1 eV too narrow, and can close."], "caution": "Some of these results are doubtful; see the notes after them.", "structure": {"cell": {"a": 7.941, "b": 10.835, "c": 20.786}, "sites": [["Ag", "8a", 0, 0, 0], ["Al", "8a", 0, 0, 0.3304], ["P", "16b", 0.1132, 0.4408, 0.671], ["S", "16b", 0.0054, 0.2762, 0.8421], ["S", "16b", 0.0205, 0.2442, 0.5043], ["S", "16b", 0.0297, 0.265, 0.6643]], "relaxed_in": "r²SCAN", "starting_structure": "a guess, made by putting other elements into another crystal's structure, and relaxing or resizing it with learned potentials"}, "values": {"static_permittivity": 9.72, "electronic_permittivity": 5.12, "ionic_permittivity": 4.61, "refractive_index": 2.26, "principal_refractive_indices": [2.106, 2.239, 2.429], "birefringence": 0.323, "reflectance_below_the_gap": 0.15, "electronic_polarisability_Å3_per_formula_unit": 30.9, "static_permittivity_tensor": [[7.43, 0, 0], [0, 8.83, 0], [0, 0, 12.9]], "electronic_permittivity_tensor": [[4.43, 0, 0], [0, 5.01, 0], [0, 0, 5.9]], "born_charges_e": [{"site": "Ag", "mean": 1.33, "tensor": [[1.21, -0.39, 0], [-0.46, 1.32, 0], [0, 0, 1.45]]}, {"site": "Al", "mean": 2.95, "tensor": [[2.35, 1.11, 0], [0.9, 2.74, 0], [0, 0, 3.77]]}, {"site": "P", "mean": 2.14, "tensor": [[1.29, -0.01, -0.24], [0.25, 2.19, 1.27], [0.03, 0.58, 2.94]]}, {"site": "S1", "mean": -1.36, "tensor": [[-0.89, -0.3, 0.47], [-0.22, -1.25, 0.25], [0.49, 0.13, -1.95]]}, {"site": "S2", "mean": -1.44, "tensor": [[-1.07, 0.11, 0.18], [0.17, -1.07, -0.57], [0.07, -0.41, -2.18]]}, {"site": "S3", "mean": -1.48, "tensor": [[-1.12, 0.12, 0.57], [0.04, -1.89, -0.54], [0.32, -0.42, -1.42]]}], "infrared_active_frequencies_cm-1": [28, 32, 46, 54, 63, 68, 79, 106, 109, 114, 122, 146, 148, 163, 164, 183, 197, 201, 211, 214, 217, 224, 245, 253, 254, 282, 287, 291, 302, 307, 315, 337, 352, 392, 449, 454, 544, 568, 579, 589, 590, 604, 606], "permittivity_that_each_adds": [0.09, 0.14, 1.2, 0.12, 0.39, 0.26, 0.0, 0.01, 0.01, 0.0, 0.04, 0.01, 0.08, 0.0, 0.03, 0.01, 0.01, 0.12, 0.06, 0.16, 0.11, 0.07, 0.02, 0.13, 0.0, 0.03, 0.31, 0.19, 0.12, 0.16, 0.26, 0.07, 0.02, 0.0, 0.02, 0.0, 0.1, 0.09, 0.0, 0.05, 0.04, 0.03, 0.02], "other_optical_frequencies_cm-1": [43, 115, 145, 170, 189, 206, 215, 256, 284, 334, 392, 558, 595, 615], "highest_polar_longitudinal_frequency_cm-1": 614}, "ground_state": {"method": "r²SCAN", "program": "dft", "energy_above_hull_meV_per_atom": 0, "magnetic_order": "none"}, "notes_on_the_results": {"notes": ["The k-mesh may be coarse for the vibrations. It wasn't refined further, since a small error in their forces would change the static permittivity by under 4%.", "Of the 4.61 that the ions add to the mean permittivity, 1.20 comes from the vibration at 46 cm⁻¹ (kinetic energy 71% Ag and 21% S) and 0.39 from that at 63 cm⁻¹ (76% Ag and 17% S). The lowest vibration that adds 0.1 or more is at 32 cm⁻¹ (86% Ag), and adds 0.14. The polar vibrations' mean frequency, weighted by what each adds and taken over inverse squares, is 69 cm⁻¹. That leaves out those under 32 cm⁻¹, which together add only 0.09.", "The lowest optical vibration's kinetic energy is 84% Ag and 12% S, and the highest one's 62% P and 37% S.", "The remaining notes are on the crystal's structure and ground state.", "Only estimates put some other structures of this formula higher, so one may still be lower. They rest on stored DFT results in the DFT code's r²SCAN+rVV10, shifted by a fit to the scale of the DFT code's r²SCAN. Only the shift depends on structures that a learned potential relaxed."]}, "run_times": {"this_property": ["r²SCAN DFPT Γ-point phonons, permittivity and Born charges with their ground state (20 atoms, 32 k-points, further k-points of its own for the field's response): 69 s on 16 vCPUs (Intel Xeon)."]}}